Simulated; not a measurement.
{"formula": "RbRhIrSb2", "space_group": "I-4m2", "property": "orbital make-up of the electronic states", "method": {"name": "r²SCAN+rVV10, with Löwdin's projections of the states", "program": "our DFT code", "known_error": "In our tests on 61 crystals, our DFT code and VASP agreed within 0.05 eV on a centre and 1 point on a share nine times in ten, but another choice of orbitals often changes a share by 10 to 60% of itself, and typically moves a centre by 0.1 eV, or by 0.3 for an early metal's d and 0.7 for a metal's p."}, "notes": ["Our DFT code projects the states on free atoms' orbitals, made orthogonal by Löwdin's method, and our own script averages over energy, so counts and shares are approximate.", "A shell's centre is the mean energy of the middle 80% of its filled states, over all its element's atoms, and its marks are the means around their 10% and 90% points. Its count includes its share of the bonds, so a formally empty shell has one too.", "Energies are from the Fermi level, and states are counted down to −12 eV, or −17 for Rb 4p, Sb 5s and Sb 5p. A shell may have gaps between its marks, so its centre is a mean and needn't be a level. Weight in a distant band can pull a mark far out, and the centre too.", "Densities of states are of both spins, and are converged to about 5%, except beside narrow peaks and in dips. Those at the Fermi level are averaged over about 0.1 eV, so beside a steep edge they take in its tail.", "The empty d shell of Rb isn't projected on, though those of Ca, Sr and Ba are. So the other atoms' figures take in part of that weight, and can read up to about a fifth higher than they would beside one of those three.", "The rest of the states lies in shells that aren't named, such as most elements' outer s, or in no orbital, as between the atoms. Most metals' empty p shells aren't projected on, so their neighbours' counts and shares take in part of that weight.", "These states are calculated without spin–orbit coupling, which would split Ir 5d, Rb 4p and Sb 5p."], "structure": {"cell": {"a": 4.163, "c": 14.911}, "sites": [["Rb", "2a", 0, 0, 0], ["Rh", "2c", 0, 0.5, 0.25], ["Ir", "2d", 0, 0.5, 0.75], ["Sb", "4e", 0, 0, 0.3527]], "relaxed_in": "r²SCAN+rVV10", "starting_structure": "a calculated one from the Open Quantum Materials Database"}, "values": {"filled_shells": {"Rb 4p": {"electrons_per_atom": 6.0, "centre_eV": -12.7, "lower_mark_eV": -12.9, "upper_mark_eV": -12.4}, "Rh 4d": {"electrons_per_atom": 8.4, "centre_eV": -3.0, "lower_mark_eV": -5.1, "upper_mark_eV": -1.5}, "Ir 5d": {"electrons_per_atom": 8.2, "centre_eV": -3.23, "lower_mark_eV": -5.3, "upper_mark_eV": -1.5}, "Sb 5s": {"electrons_per_atom": 1.7, "centre_eV": -10.07, "lower_mark_eV": -11.2, "upper_mark_eV": -4.8}, "Sb 5p": {"electrons_per_atom": 3.5, "centre_eV": -3.77, "lower_mark_eV": -5.6, "upper_mark_eV": -1.3}}, "states_at_the_fermi_level_per_eV_per_atom": 0.3, "mean_states_per_eV_per_atom_in_ranges_from_the_fermi_level": {"−1.5 to 0 eV": 0.3, "−0.3 to 0 eV": 0.25, "0 to 0.3 eV": 0.41, "0 to 1.5 eV": 0.63}, "shares_at_the_fermi_level_percent": {"Sb 5p": 46, "Ir 5d": 20, "Rh 4d": 18, "Sb 5s": 1, "the rest": 15}, "states_at_the_fermi_level_per_eV_per_atom_of_its_element": {"Rh 4d": 0.27, "Ir 5d": 0.29, "Sb 5s": 0.01, "Sb 5p": 0.34}}, "ground_state": {"method": "r²SCAN+rVV10", "program": "our DFT code", "energy_above_hull_meV_per_atom": 5, "magnetic_order": "none"}, "notes_on_the_results": {"notes": ["Within 1.5 eV of the Fermi level the density of states, per eV and atom and averaged over about 0.1 eV, is highest (0.86) at +0.70 eV. Within 1.5 eV of the Fermi level it is lowest (0.21) at −0.35 eV."]}, "run_times": {"this_property": ["Our DFT code, r²SCAN+rVV10 single point with density of states (5 atoms, 9×9×9 k-mesh, 16×16×16 k-mesh for the density of states): 50 s on 16 vCPUs (Intel Xeon)."]}}